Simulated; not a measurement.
{"formula": "C10H10Cl2N2Si", "space_group": "P-1", "property": "spin–orbit splittings at the band edges", "method": {"name": "r²SCAN with spin–orbit coupling", "program": "dft", "known_error": "In our tests on 11 semiconductors with no atom heavier than tellurium, r²SCAN's split-off energies were typically 5% under the measured ones (in Carrier and Wei, arXiv:cond-mat/0403409), while its gaps are usually too narrow, and its spin splittings have had only one test against measurement (Sakano et al., arXiv:1205.3005)."}, "notes": ["The bands, and so the gap, were made self-consistent with spin–orbit coupling, with no atom moved.", "The crystal has an inversion, which with time reversal keeps every level twofold, so no band's spins are split.", "Coordinates of k are in the reciprocal axes of the conventional cell.", "The remaining notes are on the crystal's structure and ground state.", "In a crystal of molecules, the gap in r²SCAN+rVV10 was typically 35 to 45% narrower than by G₀W₀ in our tests."], "structure": {"cell": {"a": 7.209, "b": 7.451, "c": 11.407, "alpha": 77.79, "beta": 78.04, "gamma": 64.4}, "sites": [["N", "2i", 0.1365, 0.2532, 0.3419], ["N", "2i", 0.3073, 0.2916, 0.1293], ["H", "2i", 0.051, 0.2333, 0.9038], ["H", "2i", 0.1467, 0.7563, 0.8889], ["H", "2i", 0.1521, 0.0592, 0.5009], ["H", "2i", 0.1888, 0.7116, 0.4004], ["H", "2i", 0.228, 0.2826, 0.7233], ["H", "2i", 0.3813, 0.3747, 0.5156], ["H", "2i", 0.4131, 0.9128, 0.37], ["H", "2i", 0.4455, 0.4371, 0.8396], ["H", "2i", 0.4302, 0.0481, 0.8284], ["H", "2i", 0.4553, 0.8558, 0.9975], ["Si", "2i", 0.3891, 0.064, 0.2587], ["C", "2i", 0.0367, 0.4339, 0.279], ["C", "2i", 0.0588, 0.2044, 0.4547], ["C", "2i", 0.0804, 0.6313, 0.0723], ["C", "2i", 0.1294, 0.6659, 0.4916], ["C", "2i", 0.1412, 0.4595, 0.1566], ["C", "2i", 0.15, 0.4277, 0.6719], ["C", "2i", 0.1906, 0.6248, 0.9568], ["C", "2i", 0.2353, 0.4801, 0.5561], ["C", "2i", 0.3564, 0.4476, 0.9288], ["C", "2i", 0.4124, 0.2837, 0.0182], ["Cl", "2i", 0.1819, 0.9507, 0.1955], ["Cl", "2i", 0.4255, 0.8009, 0.6812]], "relaxed_in": "r²SCAN+rVV10", "starting_structure": "a measured one from the Crystallography Open Database"}, "values": {"r²SCAN_gap_without_the_coupling_eV": 2.7, "r²SCAN_gap_with_the_coupling_eV": 2.7, "valence_top_at": "near k = (0, 0.21, 0.12)", "conduction_bottom_at": "zone-boundary point k = (0, 0.5, 0)", "valence_spin_splitting_meV": 0, "valence_spin_splitting_coefficient_α_eV_Å": 0, "conduction_spin_splitting_meV": 0, "conduction_spin_splitting_coefficient_α_eV_Å": 0}, "ground_state": {"method": "r²SCAN+rVV10", "program": "dft", "energy_above_hull_meV_per_atom": 249, "magnetic_order": "none"}, "notes_on_the_results": {"notes": ["Without the coupling, neither edge is a threefold level that lies clear of the other bands, so no split-off energy is given."]}, "run_times": {"this_property": ["r²SCAN single point, 2 runs (50 atoms): 6 s (18 k-points) and 18 s (75 k-points) on 16 vCPUs (AMD EPYC).", "r²SCAN single point with band energies, 2 runs (50 atoms, 18 k-points): 14 s (bands at 46 k-points) and 21 s (bands at 89 k-points) on 16 vCPUs (AMD EPYC).", "r²SCAN+SOC single point with band energies (50 atoms, 18 k-points, with a search for the band edges over many further k-points): 24 s on 16 vCPUs (Intel Xeon).", "Together these used 22 vCPU-minutes."]}}